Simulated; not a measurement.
{"formula": "Fr2MoF5", "space_group": "P4/mmm", "property": "electric field gradients and quadrupole couplings", "method": {"name": "r²SCAN+U (U = 2.7 eV on Mo)", "program": "dft", "known_error": "In our tests on 74 crystals, none a known magnet or with a U, 83 quadrupole couplings lay typically 10% from the measured ones, but small ones can be far off, and in four salts with nearly degenerate d orbitals Fe's Mössbauer splittings were mostly 1.6 to 3 times too large."}, "notes": ["The gradients are for atoms at rest. Vzz is the tensor's principal value of largest size. A coupling is the size of eQVzz/h, for the isotope's tabulated quadrupole moment Q (Stone, IAEA, INDC(NDS)-0833, 2021). A site's number counts its element's sites in the structure's order.", "We haven't compared a gradient at Fr with measurement, so the known error doesn't cover it.", "The gradients are those of the magnetic state, whose order, uneven filling of the orbitals or slight distortion can give a site a gradient or an asymmetry that the structure's symmetry forbids. Where it makes a site's atoms differ, the largest is given. An NQR line leaves out the hyperfine field of that order, which would split it.", "The values leave out spin–orbit coupling.", "The remaining notes are on the crystal's structure and ground state.", "Nearly all the compounds of Fr from which the hull is built are copies of like elements' compounds, so a missing competing phase is likelier than usual.", "The gap in r²SCAN+U may be too narrow, but a U on Mo or W can also open a gap in a crystal that is really a metal.", "r²SCAN+U can choose the wrong magnetic order, or give one to a crystal that really has none."], "values": {"sites": {"Fr": {"Vzz_1e21_V_per_m2": 13.5, "asymmetry": 0.12}, "Mo": {"Vzz_1e21_V_per_m2": 10.0, "asymmetry": 0.0, "Vzz_axis": "along c (towards a neighbouring F)", "isotope": "95Mo", "quadrupole_coupling_size_MHz": 5.34, "highest_NQR_line_MHz": 1.6}, "F1": {"Vzz_1e21_V_per_m2": 11.8, "asymmetry": 0.0}, "F2": {"Vzz_1e21_V_per_m2": 7.0, "asymmetry": 0.05}}}, "structure": {"cell": {"a": 6.821, "c": 4.194}, "sites": [["Fr", "2e", 0, 0.5, 0.5], ["Mo", "1a", 0, 0, 0], ["F", "1b", 0, 0, 0.5], ["F", "4j", 0.2126, 0.2126, 0]], "relaxed_in": "r²SCAN+U (U = 2.7 eV on Mo)", "starting_structure": "a guess, made by putting other elements into another crystal's structure, with its cell estimated from like compounds, by learned potentials and a fit to DFT's volumes"}, "ground_state": {"method": "r²SCAN+U", "program": "dft", "energy_above_hull_meV_per_atom": 0, "magnetic_order": "antiferromagnetic"}, "notes_on_the_results": {"notes": ["By Löwdin's projections, Mo's d orbitals hold 4.12 electrons, and dxy + dx²−y² − (dxz + dyz)/2 − dz² is +0.08, with z along the axis of Vzz. These counts move charge from anions to cations, so they compare only between sites with like neighbours, and to about 0.03 electron. A positive imbalance makes Vzz more positive, but uneven p orbitals, which aren't counted, often outweigh it."]}, "run_times": {"this_property": ["r²SCAN+U single point with electric field gradients (16 atoms, 96 k-points, spin-polarised): 69 s on 4 vCPUs (Intel Xeon).", "r²SCAN+U single point (16 atoms, 96 k-points, spin-polarised): 96 s on 4 vCPUs (Intel Xeon).", "Together these used 11 vCPU-minutes."]}}